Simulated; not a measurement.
{"formula": "BaSrLaBiO6", "space_group": "P-1", "property": "band gap", "method": {"name": "HSE06, without phonons or spin–orbit coupling, but for the values that name the coupling", "program": "dft", "known_error": "In our tests on 150 semiconductors to which it gave 1 to 4 eV, HSE06 missed the measured gap by 0.3 eV on average, and was up to about 1 eV too narrow in ionic ones."}, "notes": ["The change that spin–orbit coupling makes to the gap is from HSE06 made self-consistent with it.", "Coordinates of k are in the reciprocal axes of the conventional cell."], "caution": "The crystal's structure or ground state is in some doubt; see the notes after the results.", "structure": {"cell": {"a": 6.12, "b": 6.2, "c": 8.705, "alpha": 90.3, "beta": 90.54, "gamma": 89.92}, "sites": [["Ba", "2i", 0.0079, 0.5333, 0.75], ["Sr", "2i", 0.4875, 0.0401, 0.7519], ["La", "1a", 0, 0, 0], ["La", "1h", 0.5, 0.5, 0.5], ["Bi", "1b", 0, 0, 0.5], ["Bi", "1e", 0.5, 0.5, 0], ["O", "2i", 0.1003, 0.0134, 0.2669], ["O", "2i", 0.1987, 0.2705, 0.547], ["O", "2i", 0.2244, 0.303, 0.9627], ["O", "2i", 0.2728, 0.8033, 0.5547], ["O", "2i", 0.3138, 0.7807, 0.947], ["O", "2i", 0.4237, 0.5462, 0.234]], "relaxed_in": "r²SCAN", "starting_structure": "a calculated one from the Materials Project"}, "values": {"band_gap_eV": 3.51, "gap_type": "indirect", "valence_top_at": "zone-boundary point k = (0, 0.5, −0.5)", "conduction_bottom_at": "Γ", "least_direct_gap_eV": 3.79, "least_direct_gap_at": "Γ", "band_gap_with_spin_orbit_eV": 3.49, "least_direct_gap_with_spin_orbit_eV": 3.83}, "ground_state": {"method": "r²SCAN", "program": "dft", "energy_above_hull_meV_per_atom": 11, "band_gap_eV": 2.59, "band_gap_with_spin_orbit_eV": 2.58, "magnetic_order": "none"}, "notes_on_the_results": {"notes": ["The remaining notes are on the crystal's structure and ground state.", "Learned potentials relaxed some other structures of this formula and put them higher, and DFT didn't calculate them, so one may still be lower."]}, "run_times": {"this_property": ["HSE06 single point with band energies, 2 runs (20 atoms): 20 s (12 k-points, bands at 1 k-point) and 51 s (36 k-points, bands at 9 k-points) on 16 vCPUs (AMD EPYC).", "HSE06+SOC single point with band energies (20 atoms, 12 k-points, bands at 1 k-point): 91 s on 32 vCPUs (AMD EPYC).", "Together these used 67 vCPU-minutes."]}}